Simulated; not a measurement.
{"formula": "W2As3", "space_group": "P2_1/m", "property": "relaxed structure and formation energy", "method": {"name": "r²SCAN", "program": "our DFT code", "known_error": "On compounds other than oxides and halides in our tests, it missed measured formation enthalpies by 0.06 eV per atom and volumes by 1.6% on average. Its competing phases and elements may have used any of our builds. Put on one zero, their energies agreed within 0.13 meV per atom in nine of ten, but about one magnetic run in fifty ended in another state."}, "notes": ["A learned potential took the relaxation's first steps, and DFT finished it. No distortion of lower symmetry was looked for, except any that an order of spins or orbitals brings, so the crystal may be unstable against one.", "The values with spin–orbit coupling rest on a further run, with no atom moved. All the others leave it out. In our tests on six compounds, our DFT code and VASP differed by 0.01 eV per atom on average in the coupling's effect on the formation energy.", "The hull is built from a list of measured and predicted phases of these elements, in the same method. Most of those were relaxed by a learned potential and then loosely by DFT, which in a few left the potential's cell as it was.", "In our tests the cohesive energies of 22 transition metals missed by 0.4 eV per atom on average, and a compound carries its elements' errors in proportion.", "The states at the Fermi level are averaged over about 0.1 eV.", "A label such as W1 counts that element's sites, in the structure's order.", "The formation energy is relative to bcc W and black As (not its usual form)."], "structure": {"cell": {"a": 6.306, "b": 3.309, "c": 9.047, "beta": 106.72}, "sites": [["W", "2e", 0.0422, 0.25, 0.1393], ["W", "2e", 0.3116, 0.25, 0.4909], ["As", "2e", 0.273, 0.25, 0.9498], ["As", "2e", 0.6504, 0.25, 0.7196], ["As", "2e", 0.8774, 0.25, 0.37]], "relaxed_in": "r²SCAN", "before_relaxation": {"source": "a calculated one from the Alexandria database", "space_group": "P2_1/m", "cell": {"a": 6.346, "b": 3.301, "c": 9.087, "beta": 106.55}, "sites": [["W", "2e", 0.0438, 0.25, 0.139], ["W", "2e", 0.3114, 0.25, 0.4899], ["As", "2e", 0.2763, 0.25, 0.9474], ["As", "2e", 0.6453, 0.25, 0.7229], ["As", "2e", 0.8784, 0.25, 0.3692]]}}, "values": {"formation_energy_eV_per_atom": -0.035, "energy_above_hull_meV_per_atom": 63, "cohesive_energy_eV_per_atom": 4.94, "band_gap_eV": 0.0, "states_at_fermi_level_per_eV_per_atom": 0.35, "unenhanced_sommerfeld_coefficient_mJ_per_K2_per_mol_of_atoms": 0.84, "density_g_per_cm3": 10.88, "volume_Å3_per_atom": 18.08, "magnetic_order": "none", "formation_energy_with_spin_orbit_eV_per_atom": -0.019, "band_gap_with_spin_orbit_eV": 0.0, "states_at_fermi_level_with_spin_orbit_per_eV_per_atom": 0.36, "dimensions_of_bonding": 3, "is_polar": false, "nearest_neighbours_Å": {"W–As": 2.51}, "neighbours": {"W1": "6 As (2 at 2.53, 1 at 2.55 and 3 at 2.59 Å) and 5 W (2 at 2.93, 1 at 3.15 and 2 at 3.31 Å) [WAs₆ octahedron, angles 78 to 109°]", "W2": "6 As at 2.51 to 2.64 Å and 5 W (2 at 2.86, 1 at 3.15 and 2 at 3.31 Å) [WAs₆ octahedron, angles 68 to 112°]", "As1": "3 W (2 at 2.53 and 1 at 2.55 Å)", "As2": "5 W (1 at 2.51 and 4 at 2.59 Å)", "As3": "4 W (2 at 2.57, 1 at 2.59 and 1 at 2.64 Å) and 2 As at 2.93 Å"}, "lowest_mixture_of_other_formulas": [{"formula": "WAs2", "space_group": "C2/m", "share_of_atoms": 0.9, "formation_energy_eV_per_atom": -0.065, "structure_is_from": "the Materials Project"}, {"formula": "W", "share_of_atoms": 0.1}], "energy_above_that_mixture_meV_per_atom": 23}, "measured": ["Measured on As3W2 (C2/m): band gap 0 eV (metallic, no gap)."], "notes_on_the_results": {"notes": ["Through its 6 As, W1 shares a face with 1 W, edges with 4 W, and corners with 6 W (W–As–W 124 to 138°). Through its 6 As, W2 shares a face with 1 W, edges with 6 W, and corners with 6 W (W–As–W 124 to 138°).", "The crystal lies 63 meV per atom above another structure of this formula, one from the Materials Project in space group C2/m. That structure has a formation energy of −0.098 eV per atom and 17.5 Å³ per atom, and is listed with 10 atoms in its primitive cell. On its own mesh of k-points, that structure's gap is zero in r²SCAN. The Materials Project or the COD lists a sample in that space group.", "No lower state came from starting with parallel spins."]}, "run_times": {"relaxation_and_ground_state": ["The learned potential PET-MAD, first guess at the structure, which DFT may not use (10 atoms): 12 s on 4 vCPUs (AMD EPYC).", "Our DFT code, r²SCAN single point, 2 runs (10 atoms): 18 s (168 k-points, light settings) and 27 s (48 k-points, spin-polarised) on 4 vCPUs (Intel Xeon).", "Our DFT code, r²SCAN single point, 3 runs (10 atoms): from 8 s (480 k-points) to 16 s (168 k-points, spin-polarised, light settings) on 16 vCPUs, summing to 33 s.", "Our DFT code, r²SCAN relaxation (10 atoms, 210 k-points, 8 steps): 31 s on 16 vCPUs (Intel Xeon).", "Our DFT code, r²SCAN single point with band energies (10 atoms, 280 k-points, bands at 351 k-points): 13 s on 16 vCPUs (Intel Xeon).", "Our DFT code, r²SCAN single point with density of states (10 atoms, 120 k-points, 960-point k-mesh for the density of states): 21 s on 16 vCPUs (Intel Xeon).", "Our DFT code, r²SCAN+SOC single point with density of states (10 atoms, 120 k-points, 960-point k-mesh for the density of states): 54 s on 16 vCPUs (AMD EPYC).", "Together these used 44 vCPU-minutes."]}}